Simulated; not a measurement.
{"formula": "K3Sb2", "space_group": "C2/c", "property": "Mössbauer parameters", "of": {"nucleus": "121Sb"}, "method": {"name": "r²SCAN+rVV10", "program": "dft", "known_error": "In our tests its isomer shifts missed 16 measured ones by 0.5 mm/s on average, and its quadrupole couplings missed 83 measured ones of various elements, three of them Sb's, by 10% in the median."}, "notes": ["The parameters are for atoms at rest. Velocities are for the γ ray of 37.13 keV. The coupling is eQVzz, for the ground level's tabulated quadrupole moment Q of −543 mb (Stone, IAEA, INDC(NDS)-0833, 2021).", "The isomer shift is against InSb, from the density at the nucleus by a straight line that is fitted to the measured shifts of 16 sites. In our tests that line put InSb itself at +0.47 mm/s, and not at zero. How well it ranks similar crystals hasn't been tested.", "Spin–orbit coupling is left out, which can move the gradients at and beside Sb. In our tests it moved some heavy elements' by next to nothing, and Bi's in Bi₂Se₃ by over half."], "values": {"sites": {"Sb": {"isomer_shift_mm_per_s": 0.01, "quadrupole_coupling_mm_per_s": -11.95, "Vzz_1e21_V_per_m2": 27.3, "asymmetry": 0.22, "Vzz_axis": "towards a neighbouring Sb"}}}, "structure": {"cell": {"a": 9.179, "b": 9.42, "c": 9.202, "beta": 105.82}, "sites": [["K", "4e", 0, 0.1599, 0.25], ["K", "8f", 0.2097, 0.4518, 0.9857], ["Sb", "8f", 0.0981, 0.2177, 0.6576]], "relaxed_in": "r²SCAN+rVV10", "starting_structure": "a calculated one, made by putting other elements into a structure from the Materials Project or the Crystallography Open Database and relaxing it with the learned potential PET-OMat"}, "ground_state": {"method": "r²SCAN+rVV10", "program": "dft", "energy_above_hull_meV_per_atom": 26, "magnetic_order": "none"}, "notes_on_the_results": {"notes": ["By Löwdin's projections, Sb's valence shell holds 1.74 s and 4.13 p electrons, of which the p orbital along the axis of Vzz holds 1.05 electrons, and the two across it 1.54 each on average. These counts move charge from anions to cations, so they compare only between sites with like neighbours, and to about 0.03 electron. In our tests such counts followed large changes of a gradient, but not always those of about 10%. In a few test crystals an s electron was worth about −19 mm/s of shift, and a p electron +1."]}, "run_times": {"this_property": ["r²SCAN+rVV10 single point with electric field gradients, 2 runs (10 atoms): 32 s (576 k-points) and 45 s (1,080 k-points) on 16 vCPUs (Intel Xeon).", "r²SCAN+rVV10 single point (10 atoms, 252 k-points): 25 s on 16 vCPUs (Intel Xeon).", "Together these used 27 vCPU-minutes."]}}